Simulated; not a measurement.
{"formula": "La4CoInBi", "space_group": "Cmcm", "property": "optical response and colour of a metal", "method": {"name": "r²SCAN", "program": "dft", "known_error": "In our tests on 21 metals, its reflectance near 633 nm missed the measured one by 4 percentage points in the median, but by 19 to 28 in copper, TiN and AuAl₂, and in an earlier test by 38 in VN."}, "notes": ["The spectrum is that of independent particles, without local fields or spin–orbit coupling. The free electrons' damping isn't calculated, but taken as 0.1 eV. The transitions between bands are smeared by 0.1 eV, and their lifetimes, which would smooth peaks and dips, are left out.", "A reflectance is a flat surface's at normal incidence, and the colour is that of its mirror reflection in daylight. They and ε are means over polarisations. The film is free-standing and has that mean ε, and the sunlight is AM1.5G. The sphere is far smaller than the wavelength, and a value for a range is a mean over photon energy. The dip is the lowest clear local minimum from 390 to 750 nm, and its place is only rough.", "r²SCAN misplaces the f levels of La, so the transitions from or to them are unreliable.", "The lowest plasmon is taken as the first energy at which ε₁ rises through zero with an ε₂ under 2, or under 5 if that zero is sharp. The strongest peak of energy loss can lie far higher. Over 8 eV ε₁ often grazes zero, so the plasmon can be many eV wide, and another zero could have counted. Its energy hasn't been tested against measurement.", "The remaining notes are on the crystal's structure and ground state.", "r²SCAN puts the magnetic metals Cr, Fe and Co too low in energy beside many of their compounds, so one that has been made can seem unstable, most of all where that element is among its competing phases."], "structure": {"cell": {"a": 7.122, "b": 17.791, "c": 7.107}, "sites": [["La", "4c", 0, 0.0743, 0.25], ["La", "4c", 0, 0.4208, 0.25], ["La", "8d", 0.25, 0.25, 0], ["Co", "4c", 0, 0.2489, 0.25], ["In", "4c", 0, 0.8893, 0.25], ["Bi", "4c", 0, 0.6078, 0.25]], "relaxed_in": "r²SCAN", "starting_structure": "a calculated one from the Alexandria database"}, "values": {"unscreened_plasma_energy_of_free_electrons_eV": 2.42, "least_unscreened_plasma_energy_over_polarisations_eV": 1.98, "polarisation_of_plasmon_and_onset": "along c", "lowest_plasmon_eV": 10.64, "interband_onset_eV": null, "reflectance_percent": {"450 nm": 41, "550 nm": 46, "633 nm": 47, "650 nm": 47}, "permittivity_at_633_nm": {"ε1": 2.1, "ε2": 15}, "dip_in_reflectance": {"wavelength_nm": 470, "reflectance_percent": 40}, "interband_ε2": {"0.5 eV": 54, "0.75 eV": 37, "1 eV": 25, "1.25 eV": 19, "1.5 eV": 18, "2 eV": 15, "3 eV": 12, "5 eV": 8.3}, "colour_CIELAB": {"L*": 73, "a*": 1, "b*": 5, "C*": 5}, "sunlight_absorbed_by_an_opaque_piece_percent": 50, "daylight_through_a_10_nm_film_percent": 32, "width_of_hyperbolic_range_eV": 0.0, "absorption_of_a_small_sphere_in_water_um2_per_um3": {"400 to 700 nm": 17, "700 to 1350 nm": 7.0}, "mean_interband_ε2_from_800_to_2500_nm": 29}, "ground_state": {"method": "r²SCAN", "program": "dft", "energy_above_hull_meV_per_atom": 44, "magnetic_order": "none"}, "notes_on_the_results": {"notes": ["The free electrons' plasma energy is 2.42 eV (2.5 along a, 2.0 along b and 2.7 along c). The plasmon is given for light polarised along c, where the crystal conducts best. That polarisation's ε₁ first rises through zero at 0.39 eV, but with an ε₂ of 63 that is too damped to count as a plasmon. The lowest zero that is sharp, or has little loss, is the plasmon at 10.64 eV.", "For light polarised along c, the ε₂ of the transitions between bands is already over 1 at 0.3 eV, the lowest energy that is looked at, so no onset is given. A clear window, in which it stays under 1 just above the plasmon, is looked for only where the plasmon lies under 5 eV.", "At 633 nm, depending on the polarisation, it reflects 48% along a, 48% along b and 44% along c, a contrast of 4 points.", "The absorption of a small sphere of it in water has no strong, clear peak between 0.5 and 5 eV, but rises to 62 μm² per μm³ by 5 eV. The sphere's plasmon needs ε₁ near −3.5 and a small ε₂.", "From 0.56 eV to 1.31 eV, ε₁ is negative for one polarisation and positive for another, and that is the widest of several such stretches. But to count as hyperbolic it has to be larger in size than ε₂ in both, and no such range is 0.05 eV wide. Within that stretch it comes nearest at 1.00 eV, where ε is −8.1 + 25i along a, 8.7 + 24i along b and −10 + 28i along c."]}, "run_times": {"this_property": ["r²SCAN single point with independent-particle optics (14 atoms, 144 k-points, 36-point k-mesh for the optics, 316 bands, k·p interpolation between the k-points): 4.9 min on 4 vCPUs (Intel Xeon)."]}}